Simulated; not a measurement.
{"series": "Co(cyclo[CCHCHCHCH])(Cp)* (Cp is cyclopentadienyl, C5H5), on the clean faces of conductors", "what_changes": "the face", "about": "These values are gathered from the members' own records, and the series may have further members that aren't given here. A pair of members is compared in the methods that have both. The methods disagree on it if two put it in opposite orders, each by more than any stated margin, and it's otherwise too close to tell if one is within that margin. Signs are counted likewise. A percentage is null where the mean size is within the margin. Agreement between methods doesn't show that they're right.", "quantities": [{"quantity": "the energy of Co(solid) + 10 CH4(g) → Co(cyclo[CCHCHCHCH])(Cp)* + 15.5 H2(g), in eV", "methods_and_checks": ["Plane-wave PAW DFT. rev-vdW-DF2 made the structures and vibrations, from starts that learned potentials proposed, and r²SCAN+rVV10, optB88-vdW and RPBE are single points on those structures. optB88-vdW is close kin to rev-vdW-DF2, so their agreement shows little, and RPBE has no dispersion, so it binds large fragments too weakly. A star marks what is adsorbed. Each fragment is alone in its cell on a clean face, where a film that grows is crowded and rough. Energies are electronic, with no zero-point energy unless they say so. Against 9 binding energies of H, O and small molecules on Ru, Rh and Ir, derived from measurements, the mean absolute error was 0.33 eV (29% of the mean size) in rev-vdW-DF2, 0.49 (43%) in r²SCAN+rVV10, 0.33 (29%) in optB88-vdW and 0.29 (25%) in RPBE. In rev-vdW-DF2, all of them were too strong. RPBE's error is mostly that of NH₃ and two alkanes, which it binds too weakly or not at all. In rev-vdW-DF2, 7 differences between them of over 0.2 eV (0.61 on average) were 25% off, and 100% had the right sign. So rev-vdW-DF2 missed our pass mark (0.2 eV and 25%, with differences under 50% off and 85% right in sign). Trends between faces are barely tested. No measured case had a halogen, a precursor or a large ligand, or was on Mo or a compound. In all 26 whole reactions that were checked against tabulated enthalpies (of metal halides, carbonyls and RuO₄), all four methods put the way from the gaseous precursor to the film too far uphill, by a mean 1.6 to 1.9 eV a molecule (47% to 57% of the mean size). Their spread doesn't show this error, and how it's shared among the steps is unknown."], "members": [{"member": "Co(0001)", "note": "It changes the cell's moment by -1.1 μB in rev-vdW-DF2, but by +2.0 in r²SCAN+rVV10, so their magnetic states may differ. It has a ring that lies on the slab, and holds its Co by only one carbon, so it's well on the way to splitting.", "rev-vdW-DF2": 9.91, "r²SCAN+rVV10": 11.33, "optB88-vdW": 9.98, "RPBE": 13.36}, {"member": "CoAl(110)", "note": "It has a moment, but r²SCAN+rVV10 would make the whole slab a magnet. So that method ran without spin, and its energy includes rev-vdW-DF2's change with spin, of -0.06 eV. It has a moment in RPBE that differs from rev-vdW-DF2's by over 2 μB, so that energy may include the slab's own magnetism. It has a ring that lies on the slab, and holds its Co by only one carbon, so it's well on the way to splitting. The solid metal has r²SCAN+rVV10's own change with spin, which is larger than rev-vdW-DF2's. So no energy against it is given in that method where the surface takes rev-vdW-DF2's.", "rev-vdW-DF2": 9.97, "optB88-vdW": 10.04, "RPBE": 12.82}, {"member": "CoSi(100)", "note": "It has a ring that lies on the slab, and holds its Co by only one carbon, so it's well on the way to splitting.", "rev-vdW-DF2": 9.91, "r²SCAN+rVV10": 11.3, "optB88-vdW": 10.1, "RPBE": 13.34}], "agreement": {"margin": 0.05, "all methods but RPBE": {"on_each_member's_sign": {"agree": 3, "disagree": 0}, "on_each_pair's_order": {"agree": 1, "disagree": 1, "too_close_to_tell": 1}}, "all methods": {"on_each_member's_sign": {"agree": 3, "disagree": 0}, "on_each_pair's_order": {"agree": 0, "disagree": 2, "too_close_to_tell": 1}}, "optB88-vdW against rev-vdW-DF2": {"on_each_member's_sign": {"agree": 3, "disagree": 0}, "on_each_pair's_order": {"agree": 1, "disagree": 1, "too_close_to_tell": 1}, "mean_difference": 0.11, "mean_absolute_difference_as_percent_of_the_mean_size": 1.1, "mean_absolute_difference_in_changes_between_members_as_percent_of_their_mean_size": null}, "r²SCAN+rVV10 against rev-vdW-DF2": {"on_each_member's_sign": {"agree": 2, "disagree": 0}, "on_each_pair's_order": {"agree": 0, "disagree": 0, "too_close_to_tell": 1}, "mean_difference": 1.41, "mean_absolute_difference_as_percent_of_the_mean_size": 14.2, "mean_absolute_difference_in_changes_between_members_as_percent_of_their_mean_size": null}, "RPBE against rev-vdW-DF2": {"on_each_member's_sign": {"agree": 3, "disagree": 0}, "on_each_pair's_order": {"agree": 0, "disagree": 2, "too_close_to_tell": 1}, "mean_difference": 3.24, "mean_absolute_difference_as_percent_of_the_mean_size": 32.7, "mean_absolute_difference_in_changes_between_members_as_percent_of_their_mean_size": null}}}]}